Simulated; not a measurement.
{"material": "amorphous SiO₂/largely crystalline HfO₂ with an oxide layer of 75% Ce and 25% Dy", "family": "dipole layers between amorphous silica and largely crystalline hafnia", "design": {"dopant": "Ce", "codopant": "Dy", "share": 25}, "added_cations_1e14_per_cm2": {"Ce": 5.44, "Dy": 1.81}, "method": "Learned potentials made this structure. NEP89 quenched the two films, and PET-MAD relaxed them, and then, with every mass set to 25 u, melted the middle of the stack at 5000 K, held it at 3200 K for 4.5 ps, cooled it to 1400 K in 9 ps and then to 100 K, and relaxed it. r²SCAN in our DFT code at 500 eV (PAW, Γ point, dipole correction) then relaxed it for up to 12 steps, towards 0.12 eV/Å. Atoms tagged 0 stayed where the potentials put them, and those tagged 2 moved as one body. The undoped stacks' and crystalline oxides' values were calculated beforehand in our DFT code, with the same PAW files. A threshold shift is the vacuum step of a blank, which is the same stack with a layer of HfO₂, less this stack's. The learned potential is poor for open 4f shells, so it melted Y in place of Dy, and only the DFT relaxation tells the two apart. There Dy is trivalent, with its 4f electrons held in the core, so their levels are left out of the gap.", "check_against_measurements": "This method missed its check: for six elements, differences between mean shifts were 0.32 V off, where 0.25 was allowed and predicting no change gives 0.44. That supports a large change's direction, and not its size. The other quantities are unchecked. No measured shift was compared for Ce. Measured with Dy alone, in other stacks: about −0.25 V from a 1 nm cap, of which an unknown share reached the interface (Van Elshocht et al., Journal of Vacuum Science and Technology B 27, 209, 2009).", "limits": "There is no silicon channel, gate metal or fixed charge, and the layer was put at the interface by hand. The potentials have no explicit long-range electrostatics. PET-MAD's energies favour large dipoles more than r²SCAN's do, so it probably exaggerates differences between layers. The slab's free faces can set its gap. The melt's height is fixed by an assumed volume for each oxide, which the added thickness mostly repeats.", "note": "This is one small glass. Its step scatters from glass to glass by 0.6 to 1.2 V, depending on the layer, so only the mean of many is a prediction. A state's shares are as our DFT code divides it among the atoms, and another division would give other shares.", "caution": "Some of these results are doubtful; see the notes after them.", "zero_of_the_shifts": "The blank only adds HfO₂ to HfO₂, which should shift nothing, yet its vacuum step lies 0.26 ± 0.05 V from that of the stack with no layer, for an unknown cause. So the zero of these shifts is unsure by about that much, and those from the blank were mostly more negative than the measured ones.", "threshold_shift_of_all_cells_V": {"mean": -0.391, "standard_error": 0.057, "cells": 126, "mean_from_the_stack_with_no_layer": -0.13}, "r2SCAN": {"vacuum_step_hafnia_less_silica_eV": -0.78, "slab_gap_eV": 0.76, "highest_filled_state_shares": {"O": 0.96, "Si": 0.0, "Hf": 0.04, "Ce": 0.0, "Dy": 0.0}, "lowest_empty_state_shares": {"O": 0.05, "Si": 0.0, "Hf": 0.0, "Ce": 0.95, "Dy": 0.0}, "threshold_shift_V": -0.45, "largest_force_left_eV_per_angstrom": 0.213, "dopants": {"Ce": {"effective_coordination_number": 4.97, "oxygen_bond_angstrom": 2.223, "share_of_its_oxygens_on_Si": 0.27, "share_of_its_oxygens_on_Hf": 0.73}, "Dy": {"effective_coordination_number": 6.1, "oxygen_bond_angstrom": 2.29, "share_of_its_oxygens_on_Si": 0.42, "share_of_its_oxygens_on_Hf": 0.67}}, "Si_O_Si_bridges": 42, "oxygens_on_one_Si": 12, "O_O_bonds": 0}, "structure_from_the_learned_potentials": {"cell_angstrom": [10.5, 10.5, 29.0], "elements": "O Si O O Si Si O O O O O Si O Si O Si O O Si O O O O Si Si O Si O Si O Si O O O Si Si O O Si O O O Si O Si O Si Si Si O O O Si Si O O O Si O O O O O O O Si O O O O O O O O O Hf Hf O O O O O O O O Hf O O O O O O O Hf O O O O O O Hf Hf O O O O Hf O Hf Hf O O O Hf Hf O O O O Hf O O O Hf O Hf O O O Hf Hf Hf O Hf O Hf O Hf Hf Hf Hf O O Hf Ce O Ce Ce O O O O O O Ce O O Ce O O Ce Dy O O Dy O O", "tags": "10000011001001100010110110111100101010111001000100110000111000100000101021221112222212211222121221111221111112211112122111212222222222111122111111111111111111111111111", "positions_angstrom": [[8.563, 9.547, 9.584], [5.124, 1.172, 6.132], [5.323, 3.706, 8.47], [8.865, 1.651, 5.835], [7.66, 2.62, 6.354], [10.136, 1.412, 6.805], [7.911, 0.513, 11.775], [3.472, 0.398, 10.42], [8.237, 4.099, 6.102], [4.528, 6.225, 8.476], [0.876, 7.609, 12.206], [8.641, 9.618, 7.962], [7.549, 8.554, 5.111], [3.788, 10.406, 11.948], [4.044, 6.564, 15.26], [0.167, 6.698, 8.496], [8.772, 8.165, 7.26], [3.753, 8.69, 8.937], [2.802, 9.929, 9.299], [9.89, 0.076, 7.684], [9.496, 3.795, 10.333], [4.149, 1.119, 12.959], [0.75, 8.021, 7.7], [0.201, 6.368, 11.414], [1.124, 9.122, 11.635], [2.434, 0.303, 7.996], [5.847, 8.06, 11.389], [6.709, 8.851, 15.084], [2.197, 3.969, 10.812], [3.359, 4.465, 9.866], [5.025, 7.752, 8.521], [9.002, 6.321, 5.292], [6.057, 1.914, 10.234], [10.246, 2.674, 7.834], [9.106, 4.058, 11.919], [6.013, 2.256, 8.667], [4.838, 6.891, 11.812], [3.163, 4.462, 7.073], [10.316, 2.654, 9.509], [1.313, 5.236, 11.278], [7.283, 7.998, 12.164], [3.552, 1.296, 5.752], [1.809, 5.321, 6.771], [10.16, 9.796, 11.807], [9.44, 5.14, 6.32], [1.423, 5.681, 8.324], [2.34, 0.419, 6.386], [6.491, 4.505, 14.94], [8.935, 7.883, 5.652], [7.305, 10.165, 7.238], [1.515, 9.27, 10.067], [7.562, 3.685, 12.127], [4.047, 4.688, 8.465], [1.264, 8.144, 6.151], [5.156, 1.198, 7.77], [0.493, 4.634, 6.05], [6.069, 8.007, 9.748], [9.08, 0.013, 10.8], [9.834, 1.245, 10.088], [9.471, 5.82, 7.798], [0.996, 1.225, 5.98], [10.416, 8.448, 5.247], [9.382, 5.702, 12.104], [2.024, 6.709, 5.904], [6.22, 2.295, 5.642], [6.49, 9.203, 6.189], [7.465, 2.416, 7.958], [5.609, 8.139, 7.045], [10.26, 7.004, 9.996], [2.268, 9.375, 5.864], [1.352, 2.849, 10.02], [5.518, 10.246, 5.455], [4.202, 4.961, 23.839], [5.671, 4.588, 16.37], [6.686, 10.21, 22.072], [8.161, 3.21, 23.459], [3.541, 4.821, 16.447], [0.305, 8.449, 20.267], [5.495, 3.741, 13.886], [1.436, 3.207, 22.073], [4.204, 8.459, 23.836], [6.683, 3.211, 22.076], [9.408, 3.218, 21.871], [4.204, 1.46, 23.836], [10.244, 9.378, 17.858], [5.571, 4.961, 22.366], [4.161, 10.212, 21.879], [7.341, 9.707, 17.889], [8.257, 3.272, 18.751], [1.436, 6.706, 22.075], [1.762, 1.455, 23.886], [9.456, 1.462, 23.825], [7.573, 1.465, 14.525], [0.323, 4.957, 22.358], [0.795, 4.803, 20.261], [7.016, 8.461, 23.887], [1.761, 4.954, 23.888], [4.039, 3.59, 18.544], [1.763, 5.911, 16.899], [3.231, 2.708, 16.094], [8.596, 8.026, 18.291], [0.326, 8.456, 22.356], [4.158, 6.712, 21.881], [5.618, 4.899, 20.257], [1.765, 9.263, 15.436], [1.388, 0.81, 17.532], [1.243, 10.012, 19.246], [10.286, 3.794, 16.434], [5.005, 6.672, 19.607], [0.326, 1.456, 22.355], [7.017, 1.459, 23.886], [5.354, 8.566, 20.189], [6.871, 7.015, 18.656], [1.148, 6.734, 19.624], [7.556, 10.45, 15.892], [1.762, 8.458, 23.887], [4.765, 8.983, 17.259], [6.685, 6.71, 22.077], [1.439, 10.207, 22.07], [9.301, 2.609, 14.938], [2.683, 4.542, 14.58], [5.301, 1.33, 17.612], [9.455, 4.962, 23.832], [3.266, 1.768, 17.834], [9.456, 8.458, 23.827], [8.162, 6.708, 23.46], [4.156, 3.215, 21.881], [9.409, 6.711, 21.871], [7.014, 4.96, 23.889], [2.907, 3.206, 23.465], [8.162, 10.208, 23.457], [5.573, 1.459, 22.365], [9.412, 10.21, 21.871], [2.908, 10.206, 23.463], [3.014, 5.848, 19.8], [10.263, 5.781, 16.432], [0.287, 1.114, 20.075], [2.73, 3.964, 20.226], [2.908, 6.706, 23.465], [5.574, 8.46, 22.364], [5.356, 10.144, 18.888], [5.774, 1.334, 20.156], [1.833, 2.883, 18.864], [0.282, 10.393, 16.043], [6.23, 3.071, 19.024], [8.003, 4.092, 15.241], [2.489, 2.498, 14.021], [6.427, 1.884, 12.348], [2.981, 3.555, 12.159], [5.117, 9.482, 11.858], [9.174, 1.287, 16.629], [9.96, 3.269, 13.067], [6.582, 6.07, 14.413], [0.635, 1.494, 14.772], [8.361, 7.638, 13.966], [10.09, 6.558, 14.658], [2.226, 8.194, 18.654], [10.164, 2.521, 18.512], [2.375, 9.738, 12.485], [3.305, 0.145, 19.107], [2.947, 8.03, 16.584], [4.245, 5.511, 13.238], [10.055, 6.517, 18.396], [8.438, 7.164, 16.536], [6.082, 7.122, 16.448], [4.354, 6.371, 17.741], [9.169, 9.585, 15.105]]}, "structure_after_r2SCAN": {"cell_angstrom": [10.5, 10.5, 29.0], "elements": "O Si O O Si Si O O O O O Si O Si O Si O O Si O O O O Si Si O Si O Si O Si O O O Si Si O O Si O O O Si O Si O Si Si Si O O O Si Si O O O Si O O O O O O O Si O O O O O O O O O Hf Hf O O O O O O O O Hf O O O O O O O Hf O O O O O O Hf Hf O O O O Hf O Hf Hf O O O Hf Hf O O O O Hf O O O Hf O Hf O O O Hf Hf Hf O Hf O Hf O Hf Hf Hf Hf O O Hf Ce O Ce Ce O O O O O O Ce O O Ce O O Ce Dy O O Dy O O", "tags": "10000011001001100010110110111100101010111001000100110000111000100000101021221112222212211222121221111221111112211112122111212222222222111122111111111111111111111111111", "positions_angstrom": [[8.545, 9.513, 9.575], [5.124, 1.172, 6.132], [5.323, 3.706, 8.47], [8.865, 1.651, 5.835], [7.66, 2.62, 6.354], [10.136, 1.412, 6.805], [7.892, 0.426, 11.792], [3.415, 0.372, 10.425], [8.237, 4.099, 6.102], [4.528, 6.225, 8.476], [0.877, 7.515, 12.182], [8.641, 9.618, 7.962], [7.549, 8.554, 5.111], [3.715, 10.344, 11.94], [3.813, 6.223, 15.024], [0.167, 6.698, 8.496], [8.772, 8.165, 7.26], [3.753, 8.69, 8.937], [2.773, 9.903, 9.29], [9.89, 0.076, 7.684], [9.496, 3.7, 10.36], [4.041, 1.055, 12.945], [0.75, 8.021, 7.7], [0.188, 6.274, 11.408], [1.084, 9.028, 11.607], [2.434, 0.303, 7.996], [5.747, 7.981, 11.365], [6.344, 8.705, 14.915], [2.187, 3.89, 10.742], [3.352, 4.482, 9.862], [5.025, 7.752, 8.521], [9.002, 6.321, 5.292], [6.075, 1.905, 10.224], [10.246, 2.674, 7.834], [9.249, 3.903, 11.978], [6.013, 2.256, 8.667], [4.739, 6.806, 11.762], [3.163, 4.462, 7.073], [10.301, 2.585, 9.494], [1.314, 5.145, 11.27], [7.191, 7.898, 12.102], [3.552, 1.296, 5.752], [1.809, 5.321, 6.771], [10.132, 9.708, 11.79], [9.44, 5.14, 6.32], [1.423, 5.681, 8.324], [2.34, 0.419, 6.386], [6.427, 4.346, 14.782], [8.935, 7.883, 5.652], [7.305, 10.165, 7.238], [1.495, 9.206, 10.046], [7.818, 3.352, 12.417], [4.047, 4.688, 8.465], [1.264, 8.144, 6.151], [5.156, 1.198, 7.77], [0.493, 4.634, 6.05], [6.052, 7.984, 9.749], [9.052, -0.047, 10.805], [9.842, 1.18, 10.106], [9.471, 5.82, 7.798], [0.996, 1.225, 5.98], [10.416, 8.448, 5.247], [9.39, 5.564, 12.096], [2.024, 6.709, 5.904], [6.22, 2.295, 5.642], [6.49, 9.203, 6.189], [7.465, 2.416, 7.958], [5.609, 8.139, 7.045], [10.241, 6.94, 10.005], [2.268, 9.375, 5.864], [1.356, 2.781, 9.94], [5.518, 10.246, 5.455], [4.029, 4.389, 23.365], [5.512, 4.202, 16.146], [6.513, 9.638, 21.597], [7.988, 2.638, 22.984], [3.319, 4.449, 16.225], [0.111, 7.829, 19.779], [5.516, 3.625, 13.628], [1.263, 2.635, 21.598], [4.031, 7.887, 23.362], [6.51, 2.639, 21.602], [9.236, 2.647, 21.397], [4.031, 0.888, 23.362], [9.964, 8.958, 17.6], [5.398, 4.389, 21.892], [3.988, 9.64, 21.405], [7.046, 9.201, 17.695], [8.06, 3.101, 18.423], [1.263, 6.135, 21.601], [1.589, 0.883, 23.412], [9.283, 0.89, 23.35], [7.234, 1.344, 14.508], [0.15, 4.386, 21.884], [0.568, 4.164, 19.712], [6.843, 7.89, 23.413], [1.588, 4.383, 23.414], [3.873, 3.022, 18.099], [1.461, 5.494, 16.881], [3.004, 2.302, 15.674], [8.374, 7.578, 18.122], [0.153, 7.884, 21.881], [3.985, 6.14, 21.406], [5.442, 4.323, 19.787], [1.226, 8.712, 15.05], [1.397, 0.076, 17.115], [1.062, 9.506, 18.951], [10.187, 3.329, 16.215], [4.78, 6.125, 19.265], [0.153, 0.884, 21.88], [6.844, 0.887, 23.412], [5.126, 8.028, 19.781], [6.64, 6.53, 18.357], [1.007, 6.123, 18.969], [7.04, 10.266, 15.854], [1.589, 7.886, 23.412], [4.366, 8.671, 16.922], [6.512, 6.138, 21.602], [1.266, 9.636, 21.595], [9.081, 2.27, 14.811], [2.424, 4.299, 14.402], [5.279, 0.758, 17.049], [9.282, 4.391, 23.358], [3.119, 1.186, 17.324], [9.283, 7.887, 23.353], [7.989, 6.136, 22.985], [3.983, 2.644, 21.407], [9.236, 6.139, 21.396], [6.841, 4.388, 23.415], [2.734, 2.634, 22.991], [7.989, 9.637, 22.982], [5.4, 0.888, 21.89], [9.239, 9.639, 21.396], [2.736, 9.634, 22.988], [2.821, 5.19, 19.405], [9.719, 5.311, 16.135], [0.144, 0.688, 19.68], [2.534, 3.32, 19.772], [2.735, 6.134, 22.991], [5.401, 7.889, 21.89], [5.109, 9.674, 18.66], [5.638, 0.892, 19.674], [1.674, 2.325, 18.3], [-0.075, 9.964, 15.816], [6.06, 2.666, 18.47], [7.994, 4.042, 15.195], [2.004, 2.325, 13.757], [6.312, 1.74, 12.358], [2.972, 3.392, 12.048], [5.031, 9.406, 11.845], [8.89, 0.991, 16.509], [10.241, 3.148, 13.053], [6.434, 5.911, 14.298], [0.277, 1.082, 14.564], [8.202, 7.498, 13.9], [9.984, 6.338, 14.564], [2.112, 7.769, 18.35], [9.968, 2.308, 18.37], [2.303, 9.685, 12.471], [3.148, -0.185, 18.866], [2.572, 7.668, 16.212], [4.087, 5.261, 13.023], [9.678, 5.97, 18.076], [8.144, 6.871, 16.277], [5.798, 6.969, 16.242], [4.1, 5.994, 17.425], [8.73, 9.387, 14.92]]}, "notes_on_the_results": {"known_limit": "Where our DFT code holds a lanthanide's 4f shell in the core, it uses pslibrary's PAW files with an added f projector. That projector was set by agreement with VASP, so a repeat in VASP isn't wholly independent. "}, "run_times": ["melt and quench of 2 cells with the learned potential PET-MAD, 64 runs (167 atoms): 2,269 to 6,037 s each on 4 vCPUs (AMD EPYC, Intel Xeon).", "r²SCAN relaxation in our DFT code, 127 runs (167 atoms): 453 to 4,989 s each on 16 vCPUs (AMD EPYC, Intel Xeon).", "HSE06 single point in our DFT code, 4 runs (167 atoms): 740 to 1,771 s each on 16 vCPUs (Intel Xeon).", "r²SCAN relaxation in our DFT code, with no result as it passed its time limit: 21,604 s on 16 vCPUs (Intel Xeon)."]}